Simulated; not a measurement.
{"series": "CH3CH(CH3)NCCH2* → CH3C(CH3)NCCH2* + H*, on the clean faces of conductors", "what_changes": "the face", "about": "These values are gathered from the members' own records, and the series may have further members that aren't given here. A pair of members is compared in the methods that have both. The methods disagree on it if two put it in opposite orders, each by more than any stated margin, and it's otherwise too close to tell if one is within that margin. Signs are counted likewise. A percentage is null where the mean size is within the margin. Agreement between methods doesn't show that they're right.", "quantities": [{"quantity": "the reaction's energy, in eV", "methods_and_checks": ["Plane-wave PAW DFT. rev-vdW-DF2 made the structures and vibrations, from starts that learned potentials proposed, and r²SCAN+rVV10, optB88-vdW and RPBE are single points on those structures. optB88-vdW is close kin to rev-vdW-DF2, so their agreement shows little, and RPBE has no dispersion, so it binds large fragments too weakly. A star marks what is adsorbed. Each fragment is alone in its cell on a clean face, where a film that grows is crowded and rough. Energies are electronic, with no zero-point energy unless they say so. Against 9 binding energies of H, O and small molecules on Ru, Rh and Ir, derived from measurements, the mean absolute error was 0.33 eV (29% of the mean size) in rev-vdW-DF2, 0.49 (43%) in r²SCAN+rVV10, 0.33 (29%) in optB88-vdW and 0.29 (25%) in RPBE. In rev-vdW-DF2, all of them were too strong. RPBE's error is mostly that of NH₃ and two alkanes, which it binds too weakly or not at all. In rev-vdW-DF2, 7 differences between them of over 0.2 eV (0.61 on average) were 25% off, and 100% had the right sign. So rev-vdW-DF2 missed our pass mark (0.2 eV and 25%, with differences under 50% off and 85% right in sign). Trends between faces are barely tested. No measured case had a halogen, a precursor or a large ligand, or was on Mo or a compound."], "members": [{"member": "CoSi₂(111)", "rev-vdW-DF2": 0.58, "r²SCAN+rVV10": 0.55, "optB88-vdW": 0.66, "RPBE": 0.67}, {"member": "NiSi(010)", "rev-vdW-DF2": 0.15, "r²SCAN+rVV10": -0.01, "optB88-vdW": 0.15, "RPBE": 0.27}, {"member": "NiSi(111)", "rev-vdW-DF2": 0.06, "r²SCAN+rVV10": -0.09, "optB88-vdW": 0.12, "RPBE": 0.32}, {"member": "NiSi₂(111)", "rev-vdW-DF2": 0.5, "r²SCAN+rVV10": 0.42, "optB88-vdW": 0.5, "RPBE": 0.49}, {"member": "η₂-CuAl(001)", "rev-vdW-DF2": 0.75, "r²SCAN+rVV10": 0.81, "optB88-vdW": 0.7, "RPBE": 0.7}], "agreement": {"margin": 0.05, "all methods but RPBE": {"on_each_member's_sign": {"agree": 3, "disagree": 1, "too_close_to_tell": 1}, "on_each_pair's_order": {"agree": 8, "disagree": 0, "too_close_to_tell": 2}}, "all methods": {"on_each_member's_sign": {"agree": 3, "disagree": 1, "too_close_to_tell": 1}, "on_each_pair's_order": {"agree": 8, "disagree": 0, "too_close_to_tell": 2}}, "r²SCAN+rVV10 against rev-vdW-DF2": {"on_each_member's_sign": {"agree": 3, "disagree": 1, "too_close_to_tell": 1}, "on_each_pair's_order": {"agree": 10, "disagree": 0}, "mean_difference": -0.072, "mean_absolute_difference_as_percent_of_the_mean_size": 23.5, "mean_absolute_difference_in_changes_between_members_as_percent_of_their_mean_size": 30.9}, "optB88-vdW against rev-vdW-DF2": {"on_each_member's_sign": {"agree": 5, "disagree": 0}, "on_each_pair's_order": {"agree": 8, "disagree": 0, "too_close_to_tell": 2}, "mean_difference": 0.018, "mean_absolute_difference_as_percent_of_the_mean_size": 9.3, "mean_absolute_difference_in_changes_between_members_as_percent_of_their_mean_size": 17.7}, "RPBE against rev-vdW-DF2": {"on_each_member's_sign": {"agree": 5, "disagree": 0}, "on_each_pair's_order": {"agree": 8, "disagree": 0, "too_close_to_tell": 2}, "mean_difference": 0.082, "mean_absolute_difference_as_percent_of_the_mean_size": 26.0, "mean_absolute_difference_in_changes_between_members_as_percent_of_their_mean_size": 41.4}}}, {"quantity": "the barrier, as the rise from the reactants to the highest of them, the top and the products, in eV", "methods_and_checks": ["Plane-wave PAW DFT. rev-vdW-DF2 made the structures and vibrations, from starts that learned potentials proposed, and r²SCAN+rVV10, optB88-vdW and RPBE are single points on those structures. optB88-vdW is close kin to rev-vdW-DF2, so their agreement shows little, and RPBE has no dispersion, so it binds large fragments too weakly. A star marks what is adsorbed. Each fragment is alone in its cell on a clean face, where a film that grows is crowded and rough. Energies are electronic, with no zero-point energy unless they say so. Against 15 barriers of small molecules on Ru, Rh, Ir and NiAl, derived from measurements (three are those of functionals that match molecular beams, one of them RPBE), the mean absolute error was 0.41 eV (46% of the mean size) in rev-vdW-DF2, 0.50 (55%) in r²SCAN+rVV10, 0.35 (39%) in optB88-vdW and 0.16 (18%) in RPBE. On average rev-vdW-DF2 put the 7 from the gas 0.56 eV (77%) too low, the 5 splittings on the surface 0.29 eV (31%) too low and the 3 recombinations 0.28 eV (22%) too high. In rev-vdW-DF2, 29 differences between them of over 0.2 eV (0.87 on average) were 58% off, and 86% had the right sign. So rev-vdW-DF2 missed our pass mark (0.2 eV and 25%, with differences under 50% off and 85% right in sign). RPBE met it. Trends between faces are barely tested. No measured case had a halogen, a precursor or a large ligand, or was on Mo or a silicide."], "members": [{"member": "CoSi₂(111)", "rev-vdW-DF2": 1.16, "r²SCAN+rVV10": 1.28, "optB88-vdW": 1.21, "RPBE": 1.37}, {"member": "NiSi(010)", "rev-vdW-DF2": 0.91, "r²SCAN+rVV10": 0.91, "optB88-vdW": 0.97, "RPBE": 1.09}, {"member": "NiSi(111)", "rev-vdW-DF2": 1.03, "r²SCAN+rVV10": 1.1, "optB88-vdW": 1.01, "RPBE": 1.06}, {"member": "NiSi₂(111)", "rev-vdW-DF2": 0.89, "r²SCAN+rVV10": 0.91, "optB88-vdW": 0.92, "RPBE": 1.0}, {"member": "η₂-CuAl(001)", "rev-vdW-DF2": 0.94, "r²SCAN+rVV10": 1.0, "optB88-vdW": 0.91, "RPBE": 1.01}], "agreement": {"margin": 0.05, "all methods but RPBE": {"on_each_member's_sign": {"agree": 5, "disagree": 0}, "on_each_pair's_order": {"agree": 6, "disagree": 1, "too_close_to_tell": 3}}, "all methods": {"on_each_member's_sign": {"agree": 5, "disagree": 0}, "on_each_pair's_order": {"agree": 5, "disagree": 1, "too_close_to_tell": 4}}, "r²SCAN+rVV10 against rev-vdW-DF2": {"on_each_member's_sign": {"agree": 5, "disagree": 0}, "on_each_pair's_order": {"agree": 7, "disagree": 0, "too_close_to_tell": 3}, "mean_difference": 0.054, "mean_absolute_difference_as_percent_of_the_mean_size": 5.5, "mean_absolute_difference_in_changes_between_members_as_percent_of_their_mean_size": 43.9}, "optB88-vdW against rev-vdW-DF2": {"on_each_member's_sign": {"agree": 5, "disagree": 0}, "on_each_pair's_order": {"agree": 6, "disagree": 0, "too_close_to_tell": 4}, "mean_difference": 0.018, "mean_absolute_difference_as_percent_of_the_mean_size": 3.9, "mean_absolute_difference_in_changes_between_members_as_percent_of_their_mean_size": 37.9}, "RPBE against rev-vdW-DF2": {"on_each_member's_sign": {"agree": 5, "disagree": 0}, "on_each_pair's_order": {"agree": 5, "disagree": 0, "too_close_to_tell": 5}, "mean_difference": 0.12, "mean_absolute_difference_as_percent_of_the_mean_size": 12.2, "mean_absolute_difference_in_changes_between_members_as_percent_of_their_mean_size": 71.2}}}]}